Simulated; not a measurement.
{"formula": "RbPa2SbS8", "space_group": "Cm", "property": "spin–orbit splittings at the band edges", "method": {"name": "r²SCAN with spin–orbit coupling", "program": "dft", "known_error": "In our tests on 11 semiconductors with no atom heavier than tellurium, r²SCAN's split-off energies were typically 5% under the measured ones (in Carrier and Wei, arXiv:cond-mat/0403409), while its gaps are usually too narrow, and its spin splittings have had only one test against measurement (Sakano et al., arXiv:1205.3005)."}, "notes": ["The bands, and so the gap, were made self-consistent with spin–orbit coupling, with no atom moved.", "Coordinates of k are in the reciprocal axes of the conventional cell.", "The remaining notes are on the crystal's structure and ground state.", "Few compounds of Pa have been made, so a missing competing phase is likelier than usual.", "Without spin–orbit coupling, a narrow gap in r²SCAN+rVV10 of a compound of Sb, Te, Hg or Tl can be too wide as well as too narrow.", "With spin–orbit coupling a gap in r²SCAN+rVV10 is usually too narrow, so it needn't be nearer the real one than the gap without."], "values": {"r²SCAN_gap_without_the_coupling_eV": 1.13, "r²SCAN_gap_with_the_coupling_eV": 0.95, "valence_top_at": "near k = (0.16, 0.51, 0.05)", "conduction_bottom_at": "near k = (0.67, 0, −0.5)", "valence_spin_splitting_meV": 4, "conduction_spin_splitting_meV": 76}, "structure": {"cell": {"a": 7.801, "b": 10.847, "c": 7.452, "beta": 105.94}, "sites": [["Rb", "2a", 0, 0, 0], ["Pa", "4b", 0.1162, 0.2501, 0.5016], ["Sb", "2a", 0.4534, 0, 0.8379], ["S", "2a", 0.1516, 0, 0.6306], ["S", "2a", 0.649, 0, 0.6344], ["S", "4b", 0.316, 0.149, 0.3024], ["S", "4b", 0.3155, 0.3988, 0.3208], ["S", "4b", 0.436, 0.2424, 0.7682]], "relaxed_in": "r²SCAN+rVV10", "starting_structure": "a guess, made by putting other elements into another crystal's structure, and relaxing or resizing it with learned potentials"}, "ground_state": {"method": "r²SCAN+rVV10", "program": "dft", "energy_above_hull_meV_per_atom": 2, "magnetic_order": "none"}, "notes_on_the_results": {"notes": ["Without the coupling, neither edge is a threefold level that lies clear of the other bands, so no split-off energy is given.", "Spins at the valence edge: the band's two branches lie 4.3 meV apart. The edge is a valley away from the k-points at which time reversal makes them meet, so it has no linear coefficient. Of such points the band comes nearest to the edge at the zone-boundary point k = (0.5, 0.5, −0.5), 11 meV lower, near which its branches part by 2αk, with α of 0.13 eV Å roughly along [0 1 0] and next to nothing across it.", "Spins at the conduction edge: the band's two branches lie 76 meV apart. The edge is a valley away from the k-points at which time reversal makes them meet, so it has no linear coefficient. Of such points the band comes nearest to the edge at the zone-boundary point k = (0, 1, 0.5), 34 meV higher, near which its branches part by 2αk, with α of 0.14 eV Å along [0 1 0], 0.08 roughly along [1 0 3], and next to nothing at right angles to both."]}, "run_times": {"this_property": ["r²SCAN single point, 2 runs (12 atoms): 18 s (36 k-points) and 48 s (128 k-points) on 4 vCPUs (Intel Xeon).", "r²SCAN single point with band energies, 2 runs (12 atoms, 36 k-points): 7 s (bands at 78 k-points) and 8 s (bands at 87 k-points) on 16 vCPUs (AMD EPYC).", "r²SCAN single point with band energies (12 atoms, 36 k-points, bands at 34 k-points): 33 s on 4 vCPUs (Intel Xeon).", "r²SCAN+SOC single point with band energies (12 atoms, 36 k-points, with a search for the band edges over many further k-points): 21 s on 16 vCPUs (AMD EPYC).", "Together these used 16 vCPU-minutes."]}}